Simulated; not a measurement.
{"formula": "GeVF4", "space_group": "Pmn2_1", "property": "electric field gradients and quadrupole couplings", "method": {"name": "r²SCAN+U (U = 1 eV on V)", "program": "dft", "known_error": "In our tests on 74 crystals, none a known magnet or with a U, 83 quadrupole couplings lay typically 10% from the measured ones, but small ones can be far off, and in four salts with nearly degenerate d orbitals Fe's Mössbauer splittings were mostly 1.6 to 3 times too large."}, "notes": ["The gradients are for atoms at rest. Vzz is the tensor's principal value of largest size. A coupling is the size of eQVzz/h, for the isotope's tabulated quadrupole moment Q (Stone, IAEA, INDC(NDS)-0833, 2021). A site's number counts its element's sites in the structure's order.", "The gradients are those of the magnetic state, whose order, uneven filling of the orbitals or slight distortion can give a site a gradient or an asymmetry that the structure's symmetry forbids. Where it makes a site's atoms differ, the largest is given. An NQR line leaves out the hyperfine field of that order, which would split it.", "The remaining notes are on the crystal's structure and ground state.", "In our tests on five chlorides and bromides, the gap in r²SCAN with a U was up to 1.5 eV too narrow. We have tested no fluoride, whose gap may be several eV too narrow.", "r²SCAN+U can choose the wrong magnetic order, or give one to a crystal that really has none."], "caution": "The crystal's structure or ground state is in some doubt; see the notes after the results.", "values": {"sites": {"Ge": {"Vzz_1e21_V_per_m2": 9.8, "asymmetry": 0.25, "isotope": "73Ge", "quadrupole_coupling_size_MHz": 46.4, "highest_NQR_line_MHz": 7.7}, "V": {"Vzz_1e21_V_per_m2": -4.02, "asymmetry": 0.54, "Vzz_axis": "at 15° to its shortest bond (to F)", "isotope": "51V", "quadrupole_coupling_size_MHz": 5.05, "highest_NQR_line_MHz": 1.05}, "F1": {"Vzz_1e21_V_per_m2": 9.1, "asymmetry": 0.19}, "F2": {"Vzz_1e21_V_per_m2": 6.14, "asymmetry": 0.18}, "F3": {"Vzz_1e21_V_per_m2": -7.24, "asymmetry": 0.67}}}, "structure": {"cell": {"a": 5.488, "b": 5.584, "c": 5.404}, "sites": [["Ge", "2a", 0, 0.0767, 0], ["V", "2a", 0, 0.5339, 0.429], ["F", "2a", 0, 0.2733, 0.6849], ["F", "2a", 0, 0.8921, 0.3324], ["F", "4b", 0.222, 0.3295, 0.1632]], "relaxed_in": "r²SCAN+U (U = 1 eV on V)", "starting_structure": "a calculated one from the Alexandria database"}, "ground_state": {"method": "r²SCAN+U", "program": "dft", "energy_above_hull_meV_per_atom": 236, "magnetic_order": "ferromagnetic", "kind_of_order_is_decided_in_this_method": false}, "notes_on_the_results": {"notes": ["By Löwdin's projections, V's d orbitals hold 3.44 electrons, and dxy + dx²−y² − (dxz + dyz)/2 − dz² is −0.05, with z along the axis of Vzz. These counts move charge from anions to cations, so they compare only between sites with like neighbours, and to about 0.03 electron. A positive imbalance makes Vzz more positive, but uneven p orbitals, which aren't counted, often outweigh it.", "The remaining notes are on the crystal's structure and ground state.", "The magnetic order is undecided, since the lowest states are too close to rank with confidence.", "The gap depends on the order: in r²SCAN+U and on the same k-points, another state, with opposed spins and no net moment, has a gap that is 0.13 eV wider."]}, "run_times": {"this_property": ["r²SCAN+U single point with electric field gradients (12 atoms, 256 k-points, spin-polarised): 84 s on 4 vCPUs (AMD EPYC).", "r²SCAN+U single point (12 atoms, 256 k-points, spin-polarised): 93 s on 4 vCPUs (AMD EPYC).", "Together these used 12 vCPU-minutes."]}}